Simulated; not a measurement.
{"formula": "ScAl7N8", "space_group": "Cm", "property": "piezoelectric response", "method": {"name": "r²SCAN, from the Berry phases and stresses of strained cells, the Born charges and the vibrations at Γ, at 0 K", "program": "dft", "known_error": "In our tests of r²SCAN on three crystals like wurtzite, d₃₃ was 2 to 20% from the measured one, and a soft crystal's coefficients, or those whose electrons' and atoms' parts largely cancel, can be much further off."}, "notes": ["The coefficients are the independent ones of one domain, in Voigt's notation, with x along a and y in the plane of a and b. e is for a held strain, and d for a free crystal.", "The remaining notes are on the crystal's structure and ground state.", "The gap in r²SCAN is typically 20 to 30% too narrow, by our tests."], "structure": {"cell": {"a": 10.037, "b": 6.321, "c": 7.426, "beta": 132.42}, "sites": [["Sc", "2a", 0, 0, 0], ["Al", "2a", 0.0914, 0, 0.6677], ["Al", "2a", 0.5068, 0, 0.0055], ["Al", "2a", 0.5827, 0, 0.6645], ["Al", "4b", 0.2544, 0.253, 0.5017], ["Al", "4b", 0.3413, 0.2476, 0.1728], ["N", "2a", 0.2063, 0, 1.0004], ["N", "2a", 0.2828, 0, 0.6683], ["N", "2a", 0.7004, 0, 0.0034], ["N", "2a", 0.762, 0, 0.6476], ["N", "4b", 0.0329, 0.2643, 0.1804], ["N", "4b", 0.4455, 0.2523, 0.5033]], "relaxed_in": "r²SCAN", "starting_structure": "an ordered model of a disordered alloy, made by putting other elements into a structure from the Materials Project or the Crystallography Open Database and relaxing it with the learned potential PET-OMat"}, "values": {"largest_longitudinal_e_C_per_m2": 1.7, "largest_longitudinal_d_pC_per_N": 7.9, "largest_shear_d_pC_per_N": 9.4, "size_of_hydrostatic_d_pC_per_N": 1.6, "largest_longitudinal_g_mV_m_per_N": 74.7, "largest_thickness_coupling_k2_percent": 9.5, "largest_shear_thickness_coupling_k2_percent": 9.8, "largest_clamped_film_e31f_C_per_m2": 1.29, "largest_harvesting_figure_GPa": 17.1, "e_C_per_m2": {"e11": 1.7, "e12": -0.62, "e13": -0.61, "e15": 0.01, "e24": 0.09, "e26": -0.28, "e31": -0.01, "e32": 0.08, "e33": -0.06, "e35": -0.29}, "d_pC_per_N": {"d11": 7.9, "d12": -3.3, "d13": -3.1, "d15": 0.3, "d24": 0.9, "d26": -2.6, "d31": -0.1, "d32": 0.4, "d33": -0.3, "d35": -2.7}, "elastic_constants_GPa": {"C11": 312, "C12": 123, "C13": 121, "C22": 358, "C23": 139, "C33": 364, "C44": 108, "C55": 110, "C66": 110, "C15": -1.8, "C25": 4.1, "C35": -0.3, "C46": 3.3}}, "ground_state": {"method": "r²SCAN", "program": "dft", "energy_above_hull_meV_per_atom": 84, "magnetic_order": "none"}, "notes_on_the_results": {"notes": ["The longitudinal e is largest in size along a, at +1.70 C/m². Of that, −0.48 comes from the electrons with the atoms held, and +2.18 from the atoms' shifts.", "A plate's most nearly longitudinal thickness vibration has a coupling k² of up to 9.5%, with the plate's normal along a. Along it, the static permittivity with the cell held is 10.0, and the stiffness against stretching is 312 GPa. A shear thickness vibration's k² is up to 9.8%, with the normal along (x, y, z) = (−0.82, 0.45, 0.35). Its motion is along (x, y, z) = (0.58, 0.65, 0.49), with an e of 0.98 C/m² in size and a stiffness at zero field of 105 GPa. The static permittivity along that normal is 9.5.", "In a film that its substrate holds in the plane, the transverse coefficient e₃₁,f, which is the charge on its faces for a stretch in the plane, is up to 1.29 C/m² in size, with the film's normal along a. With that normal, e₃₁,f is −1.29 C/m² for a stretch along (x, y, z) = (0.00, 1.00, 0.00), against −1.27 for one across that. Of the −1.29, +0.50 comes from the electrons with the atoms held, and −1.79 from the atoms' shifts. The harvesting figure e₃₁,f²/ε is up to 17.1 GPa, with the normal along (x, y, z) = (−1.00, 0.00, 0.03), where the film's relative permittivity is 11.1.", "In size, the largest longitudinal d is 7.9 pC/N, along a. The largest voltage coefficient g of a plate with electrodes on its faces, which is d over the free crystal's permittivity, both along its normal, is 74.7 mV m/N, along a. The largest shear coefficient of any cut is 9.4 pC/N in size, with the field along (x, y, z) = (−0.83, 0.47, 0.29), and the shear in a plane that contains the field. The hydrostatic coefficient, which is the polarisation that an equal pressure on all sides gives, is 1.6 pC/N in size."]}, "run_times": {"this_property": ["r²SCAN DFPT Γ-point phonons, permittivity and Born charges with their ground state (16 atoms, 63 k-points, 63-point k-mesh for the density and further k-points of its own for the field's response): 95 s on 16 vCPUs (Intel Xeon).", "r²SCAN single point with Berry-phase polarisation, 7 runs (16 atoms, 5×5×5 k-mesh): 17 to 71 s each on 4 vCPUs, summing to 3.3 min.", "r²SCAN single point with Berry-phase polarisation, 2 runs (16 atoms, 5×5×5 k-mesh): 17 to 19 s each on 16 vCPUs (Intel Xeon).", "Together these used 48 vCPU-minutes."]}}